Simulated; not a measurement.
{"formula": "Sr2Au4InSn3", "space_group": "P-4m2", "property": "electric field gradients and quadrupole couplings", "method": {"name": "r²SCAN", "program": "dft", "known_error": "These runs use's own PAW data, which differ from the ground state's."}, "notes": ["The gradients are for atoms at rest. Vzz is the tensor's principal value of largest size. A coupling is the size of eQVzz/h, for the isotope's tabulated quadrupole moment Q (Stone, IAEA, INDC(NDS)-0833, 2021). A site's number counts its element's sites in the structure's order.", "Spin–orbit coupling is left out, which can move the gradients at and beside Au, In and Sn. In our tests it moved some heavy elements' by next to nothing, and Bi's in Bi₂Se₃ by over half."], "caution": "Some of these results are doubtful; see the notes after them.", "structure": {"cell": {"a": 4.693, "c": 11.348}, "sites": [["Sr", "2g", 0, 0.5, 0.2395], ["Au", "1a", 0, 0, 0], ["Au", "1b", 0.5, 0.5, 0], ["Au", "2g", 0, 0.5, 0.6351], ["In", "1c", 0.5, 0.5, 0.5], ["Sn", "1d", 0, 0, 0.5], ["Sn", "2g", 0, 0.5, 0.8715]], "relaxed_in": "r²SCAN", "starting_structure": "a calculated one from the Alexandria database"}, "values": {"sites": {"Sr": {"Vzz_1e21_V_per_m2": 1.6, "asymmetry": 0.41, "isotope": "87Sr", "quadrupole_coupling_size_MHz": 11.8, "highest_NQR_line_MHz": 1.94}, "Au1": {"Vzz_1e21_V_per_m2": -6.66, "asymmetry": 0.0, "Vzz_axis": "along c", "isotope": "197Au", "quadrupole_coupling_size_MHz": 88.1, "highest_NQR_line_MHz": 44.1}, "Au2": {"Vzz_1e21_V_per_m2": -6.11, "asymmetry": 0.0, "Vzz_axis": "along c", "isotope": "197Au", "quadrupole_coupling_size_MHz": 80.8, "highest_NQR_line_MHz": 40.4}, "Au3": {"Vzz_1e21_V_per_m2": 4.48, "asymmetry": 0.88, "Vzz_axis": "at right angles to c", "isotope": "197Au", "quadrupole_coupling_size_MHz": 59.3, "highest_NQR_line_MHz": 33.3}, "In": {"Vzz_1e21_V_per_m2": -6.51, "asymmetry": 0.0, "isotope": "115In", "quadrupole_coupling_size_MHz": 122, "highest_NQR_line_MHz": 20.3}, "Sn1": {"Vzz_1e21_V_per_m2": -7.78, "asymmetry": 0.0}, "Sn2": {"Vzz_1e21_V_per_m2": 1.57, "asymmetry": 0.44}}}, "ground_state": {"method": "r²SCAN", "program": "dft", "energy_above_hull_meV_per_atom": 0, "magnetic_order": "none"}, "notes_on_the_results": {"notes": ["At Au2, a coarser mesh of k-points changes the gradient by 5%.", "At Au3, a coarser mesh of k-points changes the gradient by 6%.", "By Löwdin's projections in the DFT code, Au1's d orbitals hold 9.66 electrons, and dxy + dx²−y² − (dxz + dyz)/2 − dz² is +0.02, with z along the axis of Vzz; Au2's d orbitals hold 9.66 electrons, and dxy + dx²−y² − (dxz + dyz)/2 − dz² is +0.02, with z along the axis of Vzz; Au3's d orbitals hold 9.62 electrons, and dxy + dx²−y² − (dxz + dyz)/2 − dz² is 0.00, with z along the axis of Vzz. These counts move charge from anions to cations, so they compare only between sites with like neighbours, and to about 0.03 electron. A positive imbalance makes Vzz more positive, but uneven p orbitals, which aren't counted, often outweigh it.", "The gradient at Au1, Au2 and Au3 is less sure than the known error says. Those of linear gold(I) were 11 to 38% too small, and those of square-planar gold(III) up to 1.9 mm/s off, most of all where the measured one is near zero.", "At Sr, In, Sn1 and Sn2, a coarser mesh of k-points may change the gradient by up to a quarter, or by 0.04 × 10²¹ V/m² where it is small.", "Where the asymmetry is near 1, Vzz's sign and axis say little."]}, "run_times": {"this_property": ["r²SCAN single point with electric field gradients (10 atoms, 1,620 k-points): 1.8 min on 4 vCPUs (Intel Xeon).", "r²SCAN single point with electric field gradients on a coarser k-mesh as a check (10 atoms, 768 k-points): 51 s on 4 vCPUs (Intel Xeon).", "r²SCAN single point (10 atoms, 384 k-points): 51 s on 4 vCPUs (AMD EPYC).", "Together these used 14 vCPU-minutes."]}}